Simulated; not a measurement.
{"formula": "NaLiY2S4", "space_group": "Imma", "property": "electric field gradients and quadrupole couplings", "method": {"name": "r²SCAN", "program": "dft", "known_error": "In our tests on 74 crystals, 83 quadrupole couplings of various elements lay typically 10% from the measured ones, and within 25% four times in five, though small ones can be far off."}, "notes": ["The gradients are for atoms at rest. Vzz is the tensor's principal value of largest size. A coupling is the size of eQVzz/h, for the isotope's tabulated quadrupole moment Q (Stone, IAEA, INDC(NDS)-0833, 2021). A site's number counts its element's sites in the structure's order.", "The remaining notes are on the crystal's structure and ground state.", "The gap in r²SCAN is typically 20 to 30% too narrow, by our tests."], "values": {"sites": {"Na": {"Vzz_1e21_V_per_m2": 0.043, "asymmetry": 0.28, "Vzz_axis": "at 47° to its shortest bond (to S)", "isotope": "23Na", "quadrupole_coupling_size_MHz": 0.109, "highest_NQR_line_MHz": 0.055}, "Li": {"Vzz_1e21_V_per_m2": -0.008, "asymmetry": 0.07, "isotope": "7Li", "quadrupole_coupling_size_MHz": 0.0075, "highest_NQR_line_MHz": 0.0037}, "Y1": {"Vzz_1e21_V_per_m2": -1.36, "asymmetry": 0.04}, "Y2": {"Vzz_1e21_V_per_m2": -1.04, "asymmetry": 0.13}, "S1": {"Vzz_1e21_V_per_m2": 0.96, "asymmetry": 0.36, "isotope": "33S", "quadrupole_coupling_size_MHz": 1.61, "highest_NQR_line_MHz": 0.821}, "S2": {"Vzz_1e21_V_per_m2": -0.98, "asymmetry": 0.36, "isotope": "33S", "quadrupole_coupling_size_MHz": 1.65, "highest_NQR_line_MHz": 0.841}}}, "structure": {"cell": {"a": 7.849, "b": 7.913, "c": 11.154}, "sites": [["Na", "4c", 0.25, 0.25, 0.25], ["Li", "4a", 0, 0, 0], ["Y", "4b", 0, 0, 0.5], ["Y", "4d", 0.25, 0.25, 0.75], ["S", "8h", 0, 0.0106, 0.7466], ["S", "8i", 0.2447, 0.25, 0.505]], "relaxed_in": "r²SCAN", "starting_structure": "a calculated one from the Alexandria database"}, "ground_state": {"method": "r²SCAN", "program": "dft", "energy_above_hull_meV_per_atom": 10, "magnetic_order": "none"}, "run_times": {"this_property": ["r²SCAN single point with electric field gradients (16 atoms, 5×5×5 k-mesh): 13 s on 4 vCPUs (Intel Xeon)."]}}